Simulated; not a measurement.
{"formula": "TlBiCuCl6", "space_group": "C2", "property": "magnetic ground state among collinear orders", "method": {"name": "r²SCAN+rVV10", "program": "dft", "known_error": "On insulators without a U in our tests, it told rightly whether a magnet has a net moment or is an antiferromagnet in 124 of 135, missed measured ordered moments by 0.4 μB on average, and gave an order to 9 of 22 that really have none. Its competing phases and elements may have used any of our builds. Put on one zero, their energies agreed within 0.13 meV per atom in nine of ten, but about one magnetic run in fifty ended in another state."}, "notes": ["The moments are spins alone, and a site's is that within a sphere whose radius is about 0.4 of its atom's shortest bond.", "A label such as Cl1 counts that element's sites, in the structure's order.", "The values with spin–orbit coupling rest on a further run, with no atom moved and the spins started along c. All the others leave it out.", "r²SCAN binds monovalent Cu in halides too weakly against divalent Cu and the metal, by 0.3 to 0.5 eV for each Cu atom in our tests against measurement. So it makes the real CuCl, CuBr and CuI unstable, and halides with less Cu too stable.", "Without a U, the gap in r²SCAN+rVV10 of a compound with moments on an open d shell can be several times too narrow."], "caution": "Some of these results are doubtful; see the notes after them.", "structure": {"cell": {"a": 6.96, "b": 11.335, "c": 6.699, "beta": 94.65}, "sites": [["Tl", "2a", 0, 0, 0], ["Bi", "2b", 0, 0.6649, 0.5], ["Cu", "2b", 0, 0.322, 0.5], ["Cl", "4c", 0.1262, 0.4632, 0.7176], ["Cl", "4c", 0.1672, 0.1794, 0.691], ["Cl", "4c", 0.1884, 0.8062, 0.756]], "relaxed_in": "r²SCAN+rVV10", "starting_structure": "a calculated one from the Alexandria database"}, "values": {"magnetic_order": "antiferromagnetic", "kind_of_order_is_decided_in_this_method": true, "net_moment_μB_per_formula_unit": 0.0, "site_moments_μB": {"Cu": [0.57, -0.57], "Cl1": [0.08, -0.08], "Cl2": [0.07, -0.07]}, "with_spin_orbit": {"sizes_of_spin_moments_μB": {"Cu": 0.57}}, "without_it_on_the_same_k_points": {"sizes_of_spin_moments_μB": {"Cu": 0.57}}, "list_of_orders": [{"order": "the ground state's order (spins opposed in none of the Cu–Cu pairs at 6.65 Å and all at 6.70 Å)", "energy_meV_per_magnetic_atom": -2.3}, {"order": "spins opposed in half of the Cu–Cu pairs at 6.65 Å and none at 6.70 Å", "energy_meV_per_magnetic_atom": -2.1}, {"order": "spins opposed in all of the Cu–Cu pairs at 6.65 Å and all at 6.70 Å", "energy_meV_per_magnetic_atom": -2.0}, {"order": "parallel spins", "energy_meV_per_magnetic_atom": 0}]}, "ground_state": {"method": "r²SCAN+rVV10", "program": "dft", "energy_above_hull_meV_per_atom": 54}, "notes_on_the_results": {"notes": ["By their coarse meshes of k-points, the list's energies can be several meV off.", "Spins are parallel out to 6.65 Å, and opposed in all of the Cu–Cu pairs at 6.70 Å and in none at 6.96 Å. The spins form alternating (001) layers, 6.7 Å apart. With its spins parallel, the net moment is 1.00 μB per formula unit, which counts the spin outside the spheres too.", "This is the lowest state found from seven collinear starts. The list's distances and energies, per Cu, are from rougher runs with fewer k-points, on the structure relaxed from parallel spins. With the full k-points, and relaxed only where that promised a gain, this state lies 2.2 meV per Cu below parallel spins. Relaxing this order promised next to no gain, so its structure is the one to which the parallel start relaxed. The list leaves out further states, from +0.7 up."]}}